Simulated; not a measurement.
{"material": "amorphous SiO₂/largely crystalline HfO₂ with an oxide layer of 75% Ti and 25% Ta", "family": "dipole layers between amorphous silica and largely crystalline hafnia", "design": {"dopant": "Ti", "codopant": "Ta", "share": 25}, "added_cations_1e14_per_cm2": {"Ta": 1.81, "Ti": 5.44}, "method": "Learned potentials made this structure. NEP89 quenched the two films, and PET-MAD relaxed them, and then, with every mass set to 25 u, melted the middle of the stack at 5000 K, held it at 3200 K for 4.5 ps, cooled it to 1400 K in 9 ps and then to 100 K, and relaxed it. r²SCAN at 500 eV (PAW, Γ point, dipole correction) then relaxed it for up to 12 steps, towards 0.12 eV/Å. Atoms tagged 0 stayed where the potentials put them, and those tagged 2 moved as one body. The undoped stacks' and crystalline oxides' values were calculated beforehand in the DFT code, with the same PAW files. A threshold shift is the vacuum step of a blank, which is the same stack with a layer of HfO₂, less this stack's.", "check_against_measurements": "This method missed its check: for six elements, differences between mean shifts were 0.32 V off, where 0.25 was allowed and predicting no change gives 0.44. That supports a large change's direction, and not its size. The other quantities are unchecked. Measured with Ti alone, in other stacks: about +0.25 V for 1 nm of its oxide (Maeng et al., Applied Physics Letters 96, 082905, 2010).", "limits": "There is no silicon channel, gate metal or fixed charge, and the layer was put at the interface by hand. The potentials have no explicit long-range electrostatics. PET-MAD's energies favour large dipoles more than r²SCAN's do, so it probably exaggerates differences between layers. The slab's free faces can set its gap. The melt's height is fixed by an assumed volume for each oxide, which the added thickness mostly repeats.", "note": "This is one small glass. Its step scatters from glass to glass by 0.6 to 1.2 V, depending on the layer, so only the mean of many is a prediction. A state's shares are as the DFT code divides it among the atoms, and another division would give other shares.", "zero_of_the_shifts": "The blank only adds HfO₂ to HfO₂, which should shift nothing, yet its vacuum step lies 0.26 ± 0.05 V from that of the stack with no layer, for an unknown cause. So the zero of these shifts is unsure by about that much, and those from the blank were mostly more negative than the measured ones.", "threshold_shift_of_all_cells_V": {"mean": -0.002, "standard_error": 0.066, "cells": 128, "mean_from_the_stack_with_no_layer": 0.263}, "r2SCAN": {"vacuum_step_hafnia_less_silica_eV": -0.684, "slab_gap_eV": 2.781, "highest_filled_state_shares": {"O": 0.95, "Si": 0.0, "Hf": 0.05, "Ti": 0.0, "Ta": 0.0}, "lowest_empty_state_shares": {"O": 0.2, "Si": 0.0, "Hf": 0.01, "Ti": 0.77, "Ta": 0.02}, "threshold_shift_V": -0.924, "largest_force_left_eV_per_angstrom": 0.323, "dopants": {"Ta": {"effective_coordination_number": 4.7, "oxygen_bond_angstrom": 1.915, "share_of_its_oxygens_on_Si": 0.2, "share_of_its_oxygens_on_Hf": 0.6}, "Ti": {"effective_coordination_number": 4.51, "oxygen_bond_angstrom": 1.878, "share_of_its_oxygens_on_Si": 0.29, "share_of_its_oxygens_on_Hf": 0.58}}, "Si_O_Si_bridges": 42, "oxygens_on_one_Si": 12, "O_O_bonds": 0}, "structure_from_the_learned_potentials": {"cell_angstrom": [10.5, 10.5, 29.0], "elements": "O O O Si O Si O Si O O O Si Si O Si O Si O O Si O O O Si Si O O O Si Si O Si O Si O Si O Si O Si O O Si O Si O O O O Si O O O O O O O O O O Si O Si O Si O O O O O Si O Hf Hf O Hf O O O O O O Hf O Hf Hf O Hf O Hf O O O O O Hf Hf Hf O O Hf O Hf O O O O Hf Hf O O O Hf O O O Hf O O Hf O O O Hf O O O O O O Hf O Hf O O O Hf O O Hf O O Hf O O O Ti O Ti Ta O O O O Ti O O Ti Ti Ta Ti O O O O O O O O", "tags": "1110100110100011111010010000001110010101011001001011010100111100100011102221121221221211112211121112121211212121221211222122212121112122121212211111111111111111111111111", "positions_angstrom": [[0.366, 8.287, 12.257], [4.481, 0.515, 9.802], [6.183, 8.71, 9.843], [3.048, 6.274, 8.45], [5.965, 6.223, 9.926], [3.704, 4.766, 5.984], [3.866, 1.414, 7.495], [5.898, 9.114, 11.41], [9.069, 7.316, 13.825], [5.513, 8.206, 5.37], [6.488, 5.119, 12.069], [8.765, 9.824, 6.303], [5.03, 0.634, 8.312], [2.208, 0.648, 5.546], [3.406, 10.418, 10.862], [4.308, 9.32, 11.671], [5.666, 7.443, 8.958], [8.978, 4.404, 15.364], [8.383, 1.308, 9.87], [8.962, 6.721, 6.494], [2.899, 5.616, 9.939], [8.94, 5.704, 7.773], [10.147, 10.12, 5.458], [9.834, 8.61, 11.023], [7.987, 1.631, 8.289], [7.657, 6.452, 5.523], [0.04, 3.918, 8.931], [5.44, 9.821, 7.42], [5.764, 9.775, 5.813], [8.961, 4.293, 8.57], [0.782, 3.906, 16.875], [4.671, 9.671, 15.979], [0.676, 1.279, 9.166], [3.611, 1.467, 5.895], [2.461, 5.691, 5.382], [5.904, 6.361, 12.938], [8.666, 0.412, 7.492], [9.694, 3.023, 12.497], [1.766, 6.825, 7.628], [0.969, 10.187, 9.098], [6.324, 6.992, 7.567], [7.802, 4.324, 9.782], [3.419, 4.156, 10.523], [6.371, 1.542, 8.362], [6.106, 6.777, 5.962], [8.52, 9.637, 14.612], [8.414, 3.063, 7.64], [5.112, 5.533, 5.559], [2.253, 9.734, 9.957], [1.471, 6.856, 6.019], [6.652, 0.043, 11.64], [9.04, 9.872, 11.74], [4.819, 0.511, 5.218], [9.153, 7.145, 10.912], [8.879, 8.308, 6.899], [5.029, 3.875, 10.239], [3.632, 4.993, 7.605], [3.628, 3.132, 5.572], [10.283, 9.222, 9.623], [0.332, 2.659, 11.33], [8.118, 0.698, 11.359], [6.603, 6.306, 14.402], [1.202, 9.896, 5.965], [1.726, 8.403, 5.485], [6.38, 4.792, 10.472], [1.096, 9.805, 7.569], [4.09, 7.516, 8.648], [7.354, 10.024, 5.486], [9.176, 4.532, 12.354], [2.446, 3.089, 9.76], [0.868, 2.761, 9.783], [10.402, 6.494, 5.752], [4.348, 9.548, 23.348], [9.605, 9.543, 23.36], [5.495, 0.795, 23.782], [8.563, 9.346, 19.758], [2.004, 7.82, 20.206], [0.569, 2.543, 21.964], [4.626, 0.792, 15.996], [5.82, 6.047, 21.963], [5.491, 4.298, 23.777], [2.097, 9.574, 17.898], [4.344, 6.045, 23.347], [8.351, 2.543, 21.777], [7.985, 5.447, 16.656], [1.686, 0.795, 22.246], [10.006, 10.066, 18.508], [2.724, 5.364, 13.557], [2.705, 0.974, 11.845], [8.994, 10.153, 16.616], [0.572, 9.545, 21.965], [8.346, 6.047, 21.776], [5.067, 3.45, 16.492], [1.151, 4.889, 19.963], [6.185, 5.833, 17.828], [1.681, 7.794, 22.241], [7.857, 2.59, 19.356], [9.49, 2.823, 16.464], [9.656, 7.682, 20.049], [3.055, 0.8, 23.721], [3.337, 9.267, 19.553], [0.248, 7.79, 23.775], [6.188, 7.856, 18.28], [5.491, 7.796, 23.779], [7.832, 3.608, 17.533], [6.986, 7.988, 20.073], [8.309, 0.796, 23.739], [2.81, 6.007, 19.551], [4.346, 2.545, 23.35], [0.995, 5.791, 12.76], [3.094, 6.042, 21.758], [1.976, 6.618, 15.265], [1.682, 4.293, 22.243], [3.1, 9.556, 21.76], [5.851, 9.084, 15.057], [5.826, 9.548, 21.968], [0.848, 1.019, 18.353], [3.434, 5.092, 17.685], [3.051, 4.296, 23.716], [9.603, 2.541, 23.36], [0.566, 6.042, 21.96], [5.739, 2.683, 18.977], [8.306, 7.796, 23.733], [6.936, 4.296, 22.259], [0.248, 4.292, 23.778], [0.669, 0.016, 13.615], [3.098, 2.543, 21.759], [1.983, 0.886, 20.071], [3.052, 7.797, 23.711], [7.566, 0.729, 20.131], [9.628, 5.759, 19.96], [3.232, 9.051, 15.479], [9.6, 6.041, 23.359], [0.194, 1.028, 16.449], [8.305, 4.294, 23.733], [8.355, 9.553, 21.777], [3.846, 2.112, 19.806], [0.252, 0.792, 23.78], [7.879, 4.397, 20.152], [6.94, 0.796, 22.262], [4.377, 7.514, 19.326], [5.825, 2.545, 21.969], [6.936, 7.796, 22.26], [1.7, 6.837, 17.753], [9.818, 2.322, 18.649], [0.132, 2.694, 13.783], [1.554, 1.507, 13.214], [8.139, 1.311, 16.368], [1.939, 5.181, 16.594], [3.6, 2.378, 16.109], [4.311, 6.401, 13.08], [7.661, 7.531, 16.379], [9.277, 5.858, 18.028], [4.818, 9.142, 17.51], [10.111, 9.066, 13.844], [4.561, 0.334, 19.834], [6.407, 7.903, 12.43], [9.805, 6.259, 12.472], [7.324, 8.027, 14.697], [1.819, 8.246, 16.456], [5.169, 4.305, 18.17], [4.108, 4.3, 19.804], [2.668, 1.724, 14.575], [7.6, 9.386, 17.956], [8.489, 1.918, 12.362], [3.129, 4.051, 12.113], [0.178, 8.781, 15.722], [2.855, 2.076, 17.854], [2.898, 4.176, 15.22]]}, "structure_after_r2SCAN": {"cell_angstrom": [10.5, 10.5, 29.0], "elements": "O O O Si O Si O Si O O O Si Si O Si O Si O O Si O O O Si Si O O O Si Si O Si O Si O Si O Si O Si O O Si O Si O O O O Si O O O O O O O O O O Si O Si O Si O O O O O Si O Hf Hf O Hf O O O O O O Hf O Hf Hf O Hf O Hf O O O O O Hf Hf Hf O O Hf O Hf O O O O Hf Hf O O O Hf O O O Hf O O Hf O O O Hf O O O O O O Hf O Hf O O O Hf O O Hf O O Hf O O O Ti O Ti Ta O O O O Ti O O Ti Ti Ta Ti O O O O O O O O", "tags": "1110100110100011111010010000001110010101011001001011010100111100100011102221121221221211112211121112121211212121221211222122212121112122121212211111111111111111111111111", "positions_angstrom": [[0.784, 8.813, 12.194], [4.536, 0.562, 9.806], [6.194, 8.797, 9.746], [3.048, 6.274, 8.45], [6.002, 6.307, 9.955], [3.704, 4.766, 5.984], [3.866, 1.414, 7.495], [5.988, 9.254, 11.308], [9.408, 7.869, 13.868], [5.513, 8.206, 5.37], [6.671, 5.248, 12.08], [8.765, 9.824, 6.303], [5.03, 0.634, 8.312], [2.208, 0.648, 5.546], [3.472, 10.481, 10.871], [4.403, 9.389, 11.655], [5.67, 7.482, 8.945], [9.53, 5.35, 14.779], [8.479, 1.391, 9.845], [8.962, 6.721, 6.494], [2.894, 5.671, 9.954], [8.94, 5.704, 7.773], [10.147, 10.12, 5.458], [10.044, 8.68, 11.146], [7.987, 1.631, 8.289], [7.657, 6.452, 5.523], [0.04, 3.918, 8.931], [5.44, 9.821, 7.42], [5.764, 9.775, 5.813], [8.961, 4.293, 8.57], [1.164, 4.706, 16.575], [5.165, 10.332, 15.498], [0.721, 1.3, 9.182], [3.611, 1.467, 5.895], [2.461, 5.691, 5.382], [6.216, 6.598, 12.873], [8.666, 0.412, 7.492], [9.766, 3.131, 12.436], [1.766, 6.825, 7.628], [1.004, 10.196, 9.107], [6.324, 6.992, 7.567], [7.79, 4.353, 9.757], [3.428, 4.229, 10.559], [6.371, 1.542, 8.362], [6.106, 6.777, 5.962], [8.912, 10.192, 14.5], [8.414, 3.063, 7.64], [5.112, 5.533, 5.559], [2.317, 9.816, 9.96], [1.471, 6.856, 6.019], [6.748, 0.174, 11.514], [9.164, 9.974, 11.753], [4.819, 0.511, 5.218], [9.389, 7.236, 11.308], [8.879, 8.308, 6.899], [5.048, 3.98, 10.35], [3.632, 4.993, 7.605], [3.628, 3.132, 5.572], [10.351, 9.202, 9.653], [0.494, 2.716, 11.37], [8.241, 0.772, 11.331], [7.032, 6.706, 14.262], [1.202, 9.896, 5.965], [1.726, 8.403, 5.485], [6.428, 4.877, 10.508], [1.096, 9.805, 7.569], [4.09, 7.516, 8.648], [7.354, 10.024, 5.486], [9.235, 4.59, 12.151], [2.497, 3.149, 9.756], [0.922, 2.791, 9.767], [10.402, 6.494, 5.752], [5.01, 10.349, 23.018], [10.266, 10.344, 23.03], [6.156, 1.596, 23.452], [9.169, 10.131, 19.433], [2.627, 8.624, 19.888], [1.23, 3.344, 21.634], [5.122, 1.459, 15.525], [6.482, 6.848, 21.633], [6.152, 5.098, 23.448], [2.705, 10.312, 17.559], [5.006, 6.845, 23.018], [9.012, 3.344, 21.448], [8.52, 6.246, 16.292], [2.347, 1.596, 21.916], [10.618, 10.893, 18.23], [2.903, 5.842, 13.39], [2.911, 1.142, 11.814], [9.584, 10.944, 16.333], [1.233, 10.345, 21.635], [9.008, 6.847, 21.447], [5.589, 4.168, 16.087], [1.754, 5.737, 19.579], [6.782, 6.514, 17.608], [2.342, 8.594, 21.912], [8.5, 3.389, 18.972], [10.084, 3.567, 15.83], [10.312, 8.501, 19.745], [3.716, 1.6, 23.391], [3.908, 10.097, 19.262], [0.909, 8.59, 23.446], [6.762, 8.602, 17.955], [6.152, 8.596, 23.449], [8.569, 4.408, 17.06], [7.612, 8.766, 19.751], [8.97, 1.596, 23.409], [3.443, 6.815, 19.236], [5.007, 3.345, 23.02], [1.032, 6.074, 12.807], [3.755, 6.842, 21.429], [2.376, 7.241, 15.002], [2.344, 5.094, 21.913], [3.761, 10.356, 21.431], [6.211, 9.77, 14.414], [6.487, 10.348, 21.639], [1.395, 1.887, 18.073], [4.009, 5.894, 17.342], [3.713, 5.097, 23.387], [10.264, 3.341, 23.03], [1.227, 6.843, 21.63], [6.361, 3.488, 18.594], [8.967, 8.596, 23.404], [7.598, 5.096, 21.93], [0.909, 5.092, 23.448], [0.928, 0.594, 13.529], [3.76, 3.343, 21.43], [2.644, 1.658, 19.731], [3.713, 8.598, 23.381], [8.197, 1.542, 19.781], [10.232, 6.596, 19.582], [3.695, 9.699, 15.108], [10.262, 6.842, 23.029], [0.782, 1.841, 16.171], [8.966, 5.095, 23.404], [9.016, 10.353, 21.448], [4.497, 2.89, 19.475], [0.914, 1.593, 23.451], [8.551, 5.188, 19.775], [7.602, 1.597, 21.933], [4.95, 8.346, 18.964], [6.486, 3.346, 21.64], [7.597, 8.597, 21.93], [2.256, 7.581, 17.501], [10.446, 3.122, 18.467], [0.151, 3.07, 13.799], [1.847, 2.025, 13.049], [8.72, 2.101, 16.02], [2.408, 5.938, 16.396], [4.14, 3.047, 15.764], [4.615, 6.641, 12.924], [7.768, 8.229, 16.088], [9.765, 6.824, 17.646], [5.475, 9.834, 16.998], [10.498, 9.531, 13.719], [5.215, 1.109, 19.45], [6.678, 8.104, 12.266], [9.797, 6.189, 12.906], [7.659, 8.636, 14.365], [2.34, 8.99, 16.216], [5.7, 5.053, 17.775], [4.674, 5.052, 19.452], [2.968, 2.368, 14.369], [8.248, 10.095, 17.61], [8.619, 1.986, 12.336], [3.054, 4.208, 12.141], [0.641, 9.45, 15.59], [3.461, 2.858, 17.524], [3.282, 4.792, 15.016]]}, "run_times": ["melt and quench of 2 cells with the learned potential PET-MAD, 64 runs (169 atoms): 2,321 to 8,262 s each on 4 vCPUs (AMD EPYC, Intel Xeon).", "r²SCAN relaxation, 128 runs (169 atoms): 108 to 1,834 s each on 16 vCPUs (AMD EPYC, Intel Xeon).", "HSE06 single point, 4 runs (169 atoms): 456 to 996 s each on 16 vCPUs (AMD EPYC, Intel Xeon)."]}